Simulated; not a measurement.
{"formula": "Ag2CuP2O7", "space_group": "C2/c", "property": "band gap and magnetic moments under pressure", "method": {"name": "r²SCAN, from cells of slightly less and more volume with the shape and atoms relaxed, at 0 K", "program": "dft", "known_error": "In our tests of r²SCAN on nine mostly stiff crystals without moments, the gap's dE/d ln V was on average 1.0 eV from the measured one and its dE/dP 7 meV per GPa, though a soft crystal's error per GPa can be many times that, and those tests say nothing of a magnet's slopes."}, "notes": ["The remaining notes are on the crystal's structure and ground state.", "r²SCAN can choose the wrong magnetic order, or give one to a crystal that really has none."], "caution": "The crystal's structure or ground state is in some doubt; see the notes after the results.", "structure": {"cell": {"a": 16.031, "b": 5.438, "c": 8.487, "beta": 119.45}, "sites": [["Ag", "8f", 0.2355, 0.1574, 0.2857], ["Cu", "4a", 0, 0, 0], ["P", "8f", 0.1007, 0.3428, 0.8455], ["O", "4e", 0, 0.5091, 0.25], ["O", "8f", 0.1005, 0.1898, -0.0027], ["O", "8f", 0.1014, 0.1821, 0.6976], ["O", "8f", 0.1802, 0.4711, 0.4181]], "relaxed_in": "r²SCAN", "starting_structure": "a calculated one from the Materials Project"}, "values": {"gap_slope_with_pressure_meV_per_GPa": null, "gap_slope_with_log_volume_eV": null, "least_direct_gap_slope_with_log_volume_eV": null, "log_moment_slope_with_log_volume": null, "hydrostatic_bulk_modulus_GPa": null}, "ground_state": {"method": "r²SCAN", "program": "dft", "energy_above_hull_meV_per_atom": 0, "band_gap_eV": 1.24, "magnetic_order": "antiferromagnetic"}, "notes_on_the_results": {"notes": ["Under pressure the cell's shape doesn't follow smoothly, so the numbers that follow may be far off, and don't count as results. With 2% less and more volume (steps of 0.02 in ln V), and the shape and atoms relaxed, in the same magnetic order, the pressure changes by +0.83 and −1.06 GPa, which is a bulk modulus of 47.3 GPa. Each 1% of volume changes a by 0.20%, b by 0.50% and c by 0.80%, and the angles too. The r²SCAN gap changes by −30 meV when squeezed and by +60 meV when stretched. Those make no single slope. The squeezed side alone gives a dE/d ln V of 1.50 eV and the stretched side 2.99, and neither counts as a result. The least direct gap changes by −25 meV when squeezed and by +50 meV when stretched. Those make no single slope. The squeezed side alone gives a dE/d ln V of 1.27 eV and the stretched side 2.52, and neither counts as a result. The integral of the spin density's size, which is 0.09 μB per atom, changes by −0.07% when squeezed and by +0.16% when stretched, so d ln m/d ln V is 0.06.", "The remaining notes are on the crystal's structure and ground state.", "Without a U, the gap in r²SCAN of a compound with moments on an open d shell can be several times too narrow."]}, "run_times": {"this_property": ["r²SCAN relaxation in a fixed cell, 9 runs (24 atoms, 120 k-points, spin-polarised): from 54 s (5 steps) to 2.2 min (4 steps) on 16 vCPUs (AMD EPYC), summing to 14 min.", "r²SCAN single point with band energies, 3 runs (24 atoms, 120 k-points, spin-polarised): from 33 s (bands at 76 k-points) to 46 s (bands at 86 k-points) on 16 vCPUs (AMD EPYC), summing to 1.9 min.", "Together these used 4.1 vCPU-hours."]}}